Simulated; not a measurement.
{"formula": "EuBi2O4I", "space_group": "P4/mmm", "property": "infrared spectrum", "method": {"name": "r²SCAN, from the harmonic vibrations at Γ and the Born charges, with those charges from Berry phases, and with the electronic permittivity in HSE06", "program": "dft", "known_error": "In our tests of r²SCAN on 200 measured infrared and Raman lines of 41 crystals, half of the frequencies were within 1.6% and nine in ten within 7%, soft ones worst, but no intensity was compared with a measurement; none of those tests was on a magnet."}, "notes": ["In our tests HSE06's electronic permittivity was 5% below the measured one in MnO, but 20 and 51% above it in two compounds of Eu.", "By symmetry, the optical modes are 2A1g + B1g + 3Eg, seen in Raman spectra alone; 3A2u + 4Eu, seen in infrared spectra alone; and B2u, seen in neither.", "Only a few kinds of bond are examined in naming a mode's motion, so it may also stretch others.", "The magnetic order has less symmetry than the atoms, and the modes are averaged over its domains, so any splitting that it causes is left out.", "The lines are at their harmonic, transverse frequencies. Stability away from Γ wasn't calculated. Intensities are areas, averaged over directions and for a mole of the formula as it's written. A relative one has the largest as 100, and is null where symmetry forbids the line. Brackets give the direction of the field that is absorbed. Only the main shares of the kinetic energy are given.", "The values leave out spin–orbit coupling.", "The remaining notes are on the crystal's structure and ground state.", "r²SCAN puts Eu's filled 4f levels too high, which narrows the gap of a compound of divalent Eu or closes it, and its volume can be 5% too small. It also binds trivalent Eu too weakly, by about 0.6 eV for each Eu atom beyond its usual error, in our test against measurement.", "Beside the open 4f shell of trivalent Ce, Eu or Yb, the gap in r²SCAN usually opens at the 4f levels, and was 4 to 8 times too narrow in our tests on five oxides.", "With spin–orbit coupling a gap in r²SCAN is usually too narrow, so it needn't be nearer the real one than the gap without.", "r²SCAN can choose the wrong magnetic order, or give one to a crystal that really has none."], "caution": "The crystal's structure or ground state is in some doubt; see the notes after the results.", "structure": {"cell": {"a": 3.944, "c": 9.708}, "sites": [["Eu", "1a", 0, 0, 0], ["Bi", "2h", 0.5, 0.5, 0.2568], ["O", "4i", 0, 0.5, 0.1462], ["I", "1b", 0, 0, 0.5]], "relaxed_in": "r²SCAN", "starting_structure": "a measured one from the Crystallography Open Database"}, "values": {"infrared_active_lines": 7, "strongest_line_cm-1": 271, "its_intensity_km_per_mol": 4647, "total_intensity_km_per_mol": 7190, "highest_polar_longitudinal_frequency_cm-1": 507, "lines": [{"frequency_cm-1": 55, "symmetry": "Eu (⊥ c)", "relative_intensity": 4, "raman_active": false, "kinetic_energy": "I 82%"}, {"frequency_cm-1": 56, "symmetry": "Eg", "relative_intensity": null, "raman_active": true, "kinetic_energy": "Bi 96%"}, {"frequency_cm-1": 69, "symmetry": "A2u (∥ c)", "relative_intensity": 2, "raman_active": false, "kinetic_energy": "I 82%"}, {"frequency_cm-1": 108, "symmetry": "Eu (⊥ c)", "relative_intensity": 3, "raman_active": false, "kinetic_energy": "Eu 68%, Bi 28%"}, {"frequency_cm-1": 116, "symmetry": "A1g", "relative_intensity": null, "raman_active": true, "kinetic_energy": "Bi 96%"}, {"frequency_cm-1": 186, "symmetry": "A2u (∥ c)", "relative_intensity": 0, "raman_active": false, "kinetic_energy": "Eu 67%, Bi 32%"}, {"frequency_cm-1": 256, "symmetry": "Eg", "relative_intensity": null, "raman_active": true, "kinetic_energy": "O 96%", "motion": "stretches Bi–O"}, {"frequency_cm-1": 271, "symmetry": "Eu (⊥ c)", "relative_intensity": 100, "raman_active": false, "kinetic_energy": "O 88%", "motion": "stretches Bi–O"}, {"frequency_cm-1": 306, "symmetry": "B2u", "relative_intensity": null, "raman_active": false, "kinetic_energy": "O 100%"}, {"frequency_cm-1": 392, "symmetry": "B1g", "relative_intensity": null, "raman_active": true, "kinetic_energy": "O 100%"}, {"frequency_cm-1": 398, "symmetry": "A2u (∥ c)", "relative_intensity": 32, "raman_active": false, "kinetic_energy": "O 91%"}, {"frequency_cm-1": 426, "symmetry": "Eg", "relative_intensity": null, "raman_active": true, "kinetic_energy": "O 100%", "motion": "stretches Bi–O"}, {"frequency_cm-1": 429, "symmetry": "Eu (⊥ c)", "relative_intensity": 13, "raman_active": false, "kinetic_energy": "O 100%", "motion": "stretches Bi–O"}, {"frequency_cm-1": 512, "symmetry": "A1g", "relative_intensity": null, "raman_active": true, "kinetic_energy": "O 96%"}]}, "ground_state": {"method": "r²SCAN", "program": "dft", "energy_above_hull_meV_per_atom": 0, "magnetic_order": "antiferromagnetic"}, "notes_on_the_results": {"notes": ["The Born charges, as means over directions and each element's atoms, are 3.89 for Eu, 4.60 for Bi, −2.80 for O and −1.91 for I. A line's dipole needn't follow from the mean Born charges, since their principal values run from 3.23 to 5.29 for Bi and from −3.92 to −2.16 for O.", "The remaining notes are on the crystal's structure and ground state.", "Its Eu has a moment of about 6 μB, which marks it as trivalent, or nearly so. The real trivalent ion has no moment in its ground state, since its orbital moment, which is left out here, cancels its spin. r²SCAN also puts its one empty majority-spin 4f level at or just above the Fermi level, which closes any real gap or makes it far too narrow."]}, "run_times": {"this_property": ["r²SCAN finite-difference Γ-point phonons with their ground state (16 atoms, 126 k-points, spin-polarised): 9.6 min on 16 vCPUs (Intel Xeon).", "r²SCAN single point with Berry-phase polarisation, 14 runs (16 atoms, 200 k-points, spin-polarised): 15 s to 1.9 min each on 16 vCPUs, summing to 11 min.", "HSE06 single point (16 atoms, 36 k-points, spin-polarised): 30 s on 16 vCPUs (Intel Xeon).", "HSE06 DFPT permittivity and Born charges with their ground state (16 atoms, 36 k-points, further k-points of its own for the field's response, spin-polarised): 9.5 min on 32 vCPUs (AMD EPYC).", "Together these used 11 vCPU-hours."]}}